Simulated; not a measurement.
{"material": "ScPdSn", "space_group": "P-62c (190)", "method": "Plane-wave PAW DFT in our DFT code, on a perfect, fully ordered crystal, which may really be disordered, or stable only at another pressure or temperature. The main method, r²SCAN, relaxed it at 0 K within its space group, and searched its primitive cell for a lower electronic or magnetic state. Its Fermi surface is in r²SCAN, PBEsol, LAK (the meta-GGA of Lebeda, Aschebrock and Kümmel), HSE06 and r²SCAN with spin–orbit coupling, all from that structure and any moments, with no further search. Spin–orbit coupling is left out unless it's named. The interpolated bands were cut into sheets at a row of energies, for a thermal mean at 295 K, and Chambers's formula was summed over the electrons' semiclassical orbits on them, without magnetic breakdown. Except in any section on phonons, the scattering isn't calculated. Every state is assumed to have either the same mean free path λ or the same relaxation time, whose size then cancels from the weak-field Hall coefficient. In r²SCAN, PBEsol, LAK, HSE06 and r²SCAN with spin–orbit coupling the sheets are the program's coarser ones, since the run with the usual ones failed. The Hall tensors for assumed scattering in r²SCAN, PBEsol, LAK, HSE06 and r²SCAN with spin–orbit coupling, at 295 K, and any bands' parts of them, come instead from further runs, in which our own code summed the weak-field limit of Chambers's formula over the sheets' triangles, with no orbits. Those sheets were cut at the usual accuracy.", "definitions": "The Hall tensor R is that of E = (R B) × J, and is negative for electrons. Its mean is a third of its trace. The Hall density is 1/|eR|, from that mean, and counts the carriers only for a single round pocket. ρλ is the resistivity times an equal path, and its mean is that of the mean conductivity. The Hall mobility is the size of the mean R over the mean resistivity, so in an anisotropic metal it mixes directions. It's left out where the anisotropy is extreme, or puts it above the mobility for every choice of axes. The ballistic conductance is per area of the named plane. x lies along a, y in the plane of a and b, and z at right angles to both.", "tests": "Our tests, as shares of a Hall tensor's largest component (or of 0.5e-10 m³/C, if that is more), for assumed scattering: in the main method, finer meshes and sheets moved about 4,000 metals' tensors at 0 K by a median 0.3%, about one in 100 by over 10%, and the worst by 56%. Our own sum over the triangles stands in for the orbits where the usual sheets failed, where ρλ differs over tenfold between directions, or where the tensors at 0 and 295 K lie very far apart. In PBEsol, VASP with BoltzTraP2 repeated 131 cells of up to 8 atoms within a median 2.5% for equal paths and 5% for equal times, though a tenth were over about 20% off, and the worst 73%. The finer settings moved the mean transverse magnetoresistance at 100 T nm by a median 0.3% of itself and up to 20%, where it's over 0.001%. HSE06's k-mesh is twice as coarse as the others', and neither it nor the phonons' meshes were tested.", "lab_check": "Our Hall coefficients missed their lab check, which was fixed beforehand for equal paths. In 15 nonmagnetic compounds at room temperature, two of them silicides and none an aluminide, the main method's differed from the measured ones by a median 59%, with one sign wrong, and 5 of 14 elements' signs were wrong too. For equal times the compounds' differed by 57%, with no sign wrong. With the phonons' own scattering they differed by 39%, with no sign wrong, in the 14 that gave a value. Most of the measurements are of films or were read off figures, and three doubtful ones were left out. Other studies of three of our worst misses, which we looked for only afterwards, differ from those used by up to tenfold and lie nearer to ours, so these figures may overstate our errors up to twofold.", "doubts": ["Some of these results are doubtful; see the notes after them."], "with_the_phonons'_scattering": "Its phonons weren't calculated, so its stability is unchecked too.", "Hall_coefficient_at_295_K_for_assumed_scattering_1e-10_m3_C": {"r²SCAN": {"equal_mean_free_paths": {"field along a": 2.99, "field along c": -0.44, "mean": 1.85}, "equal_relaxation_times": {"field along a": -3.4, "field along c": 7.76, "mean": 0.319}}, "PBEsol": {"equal_mean_free_paths": {"field along a": 3.7, "field along c": 3.19, "mean": 3.53}, "equal_relaxation_times": {"field along a": -2.25, "field along c": 10.1, "mean": 1.86}}, "LAK": {"equal_mean_free_paths": {"field along a": 1.21, "field along c": -0.036, "mean": 0.797}, "equal_relaxation_times": {"field along a": -4.42, "field along c": 9.23, "mean": 0.129}}, "HSE06": {"equal_mean_free_paths": {"field along a": -0.773, "field along c": -1.23, "mean": -0.927}, "equal_relaxation_times": {"field along a": -7.75, "field along c": 11.4, "mean": -1.35}}, "r²SCAN with spin–orbit coupling": {"equal_mean_free_paths": {"field along a": 2.56, "field along c": 2.2, "mean": 2.44}, "equal_relaxation_times": {"field along a": -2.78, "field along c": 6.91, "mean": 0.446}}}, "its_mean_for_equal_paths": {"sign": "The methods disagree on its sign.", "range_across_methods_1e-10_m3_C": 4.46, "as_percent_of_their_mean_size": 230.0}, "from_that_mean": {"r²SCAN": {"sign": "as of holes", "Hall_density_1e22_per_cm3": 3.38, "Hall_density_per_atom": 0.657, "Hall_mobility_for_each_nm_of_path_cm2_V_s": 0.443}, "PBEsol": {"sign": "as of holes", "Hall_density_1e22_per_cm3": 1.77, "Hall_density_per_atom": 0.344, "Hall_mobility_for_each_nm_of_path_cm2_V_s": 0.884}, "LAK": {"sign": "as of holes", "Hall_density_1e22_per_cm3": 7.83, "Hall_density_per_atom": 1.52, "Hall_mobility_for_each_nm_of_path_cm2_V_s": 0.189}, "HSE06": {"sign": "as of electrons", "Hall_density_1e22_per_cm3": 6.74, "Hall_density_per_atom": 1.31, "Hall_mobility_for_each_nm_of_path_cm2_V_s": 0.191}, "r²SCAN with spin–orbit coupling": {"sign": "as of holes", "Hall_density_1e22_per_cm3": 2.56, "Hall_density_per_atom": 0.497, "Hall_mobility_for_each_nm_of_path_cm2_V_s": 0.574}}, "by_band_in_r²SCAN_for_equal_paths": {"about": "The bands near the Fermi level, upwards in energy, but for those with next to no part. Two that a screw axis sticks together on a face of the zone count as one.", "bands": [{"percent_of_the_conductivity": 0.5, "part_of_the_mean_Hall_coefficient_1e-10_m3_C": 1.38}, {"percent_of_the_conductivity": 1.5, "part_of_the_mean_Hall_coefficient_1e-10_m3_C": 2.0}, {"percent_of_the_conductivity": 39.4, "part_of_the_mean_Hall_coefficient_1e-10_m3_C": 14.9}, {"percent_of_the_conductivity": 58.6, "part_of_the_mean_Hall_coefficient_1e-10_m3_C": -16.5}]}, "magnetoresistance": {"about": "The rise of the resistivity in a field, in % and to no finer than 0.001, for equal paths. It depends only on the field times the path. A mean is over fields and currents along x, y and z. These values have no lab check.", "transverse_mean": {"r²SCAN": {"100 T nm": 2.8, "1000 T nm": 65.0}, "PBEsol": {"100 T nm": 2.8, "1000 T nm": 67.0}, "LAK": {"100 T nm": 2.7, "1000 T nm": 63.0}, "HSE06": {"100 T nm": 2.9, "1000 T nm": 63.0}, "r²SCAN with spin–orbit coupling": {"100 T nm": 2.9, "1000 T nm": 68.0}}, "longitudinal_mean": {"r²SCAN": {"100 T nm": 0.84, "1000 T nm": 16.0}, "PBEsol": {"100 T nm": 0.84, "1000 T nm": 16.0}, "LAK": {"100 T nm": 0.8, "1000 T nm": 16.0}, "HSE06": {"100 T nm": 0.83, "1000 T nm": 15.0}, "r²SCAN with spin–orbit coupling": {"100 T nm": 0.87, "1000 T nm": 16.0}}, "in_r²SCAN_at_100_T_nm": {"field along x": {"current along x": 1.2, "current along y": 2.6, "current along z": 5.0}, "field along y": {"current along x": 2.6, "current along y": 1.2, "current along z": 5.0}, "field along z": {"current along x": 0.86, "current along y": 0.86, "current along z": 0.1}}}, "Fermi_surface": {"r²SCAN": {"rho_lambda_1e-16_ohm_m2": {"along a": 76.3, "along c": 21.9, "mean": 41.7}, "mean_speed_1e5_m_s": 3.23, "ballistic_conductance_1e15_S_m2": {"(0001)": 0.269, "(10-10)": 0.115, "(11-20)": 0.114, "(10-11)": 0.204}}, "PBEsol": {"rho_lambda_1e-16_ohm_m2": {"along a": 74.1, "along c": 20.7, "mean": 39.9}, "mean_speed_1e5_m_s": 2.97, "ballistic_conductance_1e15_S_m2": {"(0001)": 0.283, "(10-10)": 0.119, "(11-20)": 0.118, "(10-11)": 0.214}}, "LAK": {"rho_lambda_1e-16_ohm_m2": {"along a": 76.5, "along c": 22.3, "mean": 42.3}, "mean_speed_1e5_m_s": 3.36, "ballistic_conductance_1e15_S_m2": {"(0001)": 0.264, "(10-10)": 0.114, "(11-20)": 0.113, "(10-11)": 0.201}}, "HSE06": {"rho_lambda_1e-16_ohm_m2": {"along a": 80.3, "along c": 27.2, "mean": 48.6}, "mean_speed_1e5_m_s": 3.93, "ballistic_conductance_1e15_S_m2": {"(0001)": 0.221, "(10-10)": 0.105, "(11-20)": 0.105, "(10-11)": 0.172}}, "r²SCAN with spin–orbit coupling": {"rho_lambda_1e-16_ohm_m2": {"along a": 74.2, "along c": 22.9, "mean": 42.5}, "mean_speed_1e5_m_s": 3.14, "ballistic_conductance_1e15_S_m2": {"(0001)": 0.26, "(10-10)": 0.116, "(11-20)": 0.116, "(10-11)": 0.199}}}, "at_0_K": {"Hall_coefficient_1e-10_m3_C": {"r²SCAN": {"equal_mean_free_paths": {"field along a": 0.837, "field along c": -7.98, "mean": -2.1}, "equal_relaxation_times": {"field along a": -4.19, "field along c": 0.428, "mean": -2.65}}, "LAK": {"equal_mean_free_paths": {"field along a": -0.709, "field along c": -6.97, "mean": -2.8}, "equal_relaxation_times": {"field along a": -5.52, "field along c": 2.79, "mean": -2.75}}, "HSE06": {"equal_mean_free_paths": {"field along a": -4.88, "field along c": -6.07, "mean": -5.28}, "equal_relaxation_times": {"field along a": -10.3, "field along c": 7.71, "mean": -4.28}}, "r²SCAN with spin–orbit coupling": {"equal_mean_free_paths": {"field along a": 2.29, "field along c": 0.724, "mean": 1.77}, "equal_relaxation_times": {"field along a": -3.0, "field along c": 3.87, "mean": -0.706}}}, "largest_change_of_a_component_with_finer_meshes_and_sheets_in_r²SCAN": {"equal_mean_free_paths": {"1e-10_m3_C": 0.042, "percent_of_the_largest_component": 0.5}, "equal_relaxation_times": {"1e-10_m3_C": 0.041, "percent_of_the_largest_component": 1.0}}}, "copper_calculated_likewise": {"Hall_coefficient_at_295_K_1e-10_m3_C": {"with_the_phonons'_scattering": {"r²SCAN": -0.399, "PBEsol": -0.389, "RPBE": -0.477}, "equal_mean_free_paths": {"r²SCAN": -0.357, "PBEsol": -0.358, "LAK": -0.35, "HSE06": -0.375}, "equal_relaxation_times": {"r²SCAN": -0.452, "PBEsol": -0.453, "LAK": -0.444, "HSE06": -0.472}}, "transverse_magnetoresistance_at_100_T_nm_percent": {"r²SCAN": 0.027, "PBEsol": 0.027, "LAK": 0.027, "HSE06": 0.028}}, "structure_in_r²SCAN": {"conventional_cell": {"lengths_A": [7.491, 7.491, 7.1926], "angles_deg": [90.0, 90.0, 120.0]}, "primitive_vectors_A": [[7.491, 0.0, 0.0], [-3.7455, 6.4874, 0.0], [0.0, 0.0, 7.1926]], "fractional_sites": [["Sc", 0.0144, 0.4002, 0.25], ["Sc", 0.5998, 0.6141, 0.25], ["Sc", 0.3859, 0.9856, 0.25], ["Sc", 0.4002, 0.0144, 0.75], ["Sc", 0.6141, 0.5998, 0.75], ["Sc", 0.9856, 0.3859, 0.75], ["Pd", 0.0, 0.0, 0.25], ["Pd", 0.0, 0.0, 0.75], ["Pd", 0.3333, 0.6667, 0.5323], ["Pd", 0.3333, 0.6667, 0.9677], ["Pd", 0.6667, 0.3333, 0.4677], ["Pd", 0.6667, 0.3333, 0.0323], ["Sn", 0.7247, 0.0, 0.0], ["Sn", 0.0, 0.7247, 0.0], ["Sn", 0.2753, 0.2753, 0.0], ["Sn", 0.7247, 0.0, 0.5], ["Sn", 0.0, 0.7247, 0.5], ["Sn", 0.2753, 0.2753, 0.5]]}, "notes_on_the_results": {"doubts": ["In HSE06 the program warned of a possible lower state, with a gap or unpaired spins, though true metals can get that warning too. None was searched for.", "For a field along at least one axis, the Hall coefficient's sign depends on the scattering.", "In r²SCAN its bands' parts of the mean Hall coefficient for equal paths nearly cancel, so unequal scattering could change even its sign.", "In r²SCAN its ρλ differs 3.5-fold between directions, so a polycrystal's Hall coefficient can lie far from this mean.", "In LAK and HSE06 the Hall tensor's terms change sharply with energy, which our row of energies may not resolve, so at 295 K it may be 10% off or more."]}, "run_times": ["r²SCAN relaxation of the crystal, with a search for lower electronic states, in our DFT code (18 atoms): 164 s on 32 vCPUs (AMD EPYC).", "r²SCAN Fermi sheets at 295 K, with their orbits in a magnetic field, in our DFT code, in which at least one calculation stopped for want of memory: 91 s on 16 vCPUs (AMD EPYC).", "r²SCAN Fermi sheets at 295 K, with their orbits in a magnetic field, in our DFT code (18 atoms): 78 s on 16 vCPUs (AMD EPYC).", "r²SCAN Fermi sheets at 0 K, with their orbits in a magnetic field, in our DFT code, 2 runs (18 atoms): 111 to 135 s each on 16 vCPUs (AMD EPYC 9755, Intel Xeon).", "PBEsol Fermi sheets at 295 K, with their orbits in a magnetic field, in our DFT code, in which at least one calculation stopped for want of memory: 177 s on 16 vCPUs (Intel Xeon).", "PBEsol Fermi sheets at 295 K, with their orbits in a magnetic field, in our DFT code (18 atoms): 138 s on 16 vCPUs (AMD EPYC 9755).", "LAK Fermi sheets at 295 K, with their orbits in a magnetic field, in our DFT code, in which at least one calculation stopped for want of memory: 176 s on 16 vCPUs (AMD EPYC).", "LAK Fermi sheets at 295 K, with their orbits in a magnetic field, in our DFT code (18 atoms): 63 s on 16 vCPUs (AMD EPYC).", "LAK Fermi sheets at 0 K, with their orbits in a magnetic field, in our DFT code (18 atoms): 87 s on 16 vCPUs (AMD EPYC 9755).", "HSE06 Fermi sheets at 295 K, with their orbits in a magnetic field, in our DFT code, in which at least one calculation stopped for want of memory: 459 s on 16 vCPUs (Intel Xeon).", "HSE06 Fermi sheets at 295 K, with their orbits in a magnetic field, in our DFT code (18 atoms): 136 s on 16 vCPUs (Intel Xeon).", "HSE06 Fermi sheets at 0 K, with their orbits in a magnetic field, in our DFT code (18 atoms): 167 s on 16 vCPUs (AMD EPYC).", "r²SCAN with spin–orbit coupling Fermi sheets at 295 K, with their orbits in a magnetic field, in our DFT code, in which at least one calculation stopped for want of memory: 670 s on 16 vCPUs (AMD EPYC).", "r²SCAN with spin–orbit coupling Fermi sheets at 295 K, with their orbits in a magnetic field, in our DFT code (18 atoms): 202 s on 16 vCPUs (Intel Xeon).", "r²SCAN with spin–orbit coupling Fermi sheets at 0 K, with their orbits in a magnetic field, in our DFT code (18 atoms): 342 s on 16 vCPUs (AMD EPYC 9755).", "r²SCAN Fermi sheets at 295 K, for the sum over their triangles, in our DFT code (18 atoms): 236 s on 16 vCPUs (AMD EPYC).", "PBEsol Fermi sheets at 295 K, for the sum over their triangles, in our DFT code (18 atoms): 660 s on 16 vCPUs (Intel Xeon).", "LAK Fermi sheets at 295 K, for the sum over their triangles, in our DFT code (18 atoms): 496 s on 16 vCPUs (Intel Xeon).", "HSE06 Fermi sheets at 295 K, for the sum over their triangles, in our DFT code (18 atoms): 854 s on 16 vCPUs (AMD EPYC).", "r²SCAN with spin–orbit coupling Fermi sheets at 295 K, for the sum over their triangles, in our DFT code (18 atoms): 1,893 s on 16 vCPUs (Intel Xeon)."]}